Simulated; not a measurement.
{"series": "Responses to fields and strains: AlN with n Ca on cation sites and n Zr on cation sites, in a cell of 48 formula units, as a film at -1% strain", "what_changes": "the number n", "about": "These values are gathered from the members' own records, and the series may have further members that aren't given here. A pair of members is compared in the methods that have both. The methods disagree on it if two put it in opposite orders, each by more than any stated margin, and it's otherwise too close to tell if one is within that margin. Signs are counted likewise. A percentage is null where the mean size is within the margin. Agreement between methods doesn't show that they're right.", "quantities": [{"quantity": "the wurtzite phase's static permittivity along c", "methods_and_checks": ["DFT, for one domain at 0 K, from structures that the learned potential PET-MAD proposed. Each functional has its own relaxations. Against measurements, the static permittivity of stress-free cells in r²SCAN+rVV10 had errors of −35 to +15% (9 values) in AlN and its alloys."], "members": [{"member": "n = 0 (Al48N48)", "r²SCAN+rVV10": 8.97, "r²SCAN": 9.0, "PBEsol": 9.59, "LDA": 9.34}, {"member": "n = 4 (Al40Ca4Zr4N48)", "r²SCAN+rVV10": 11.01, "r²SCAN": 11.05, "PBEsol": 11.78, "LDA": 11.5}, {"member": "n = 8 (Al32Ca8Zr8N48)", "r²SCAN+rVV10": 12.88, "r²SCAN": 13.11, "PBEsol": 13.6, "LDA": 13.26}], "agreement": {"margin": 0.05, "all methods": {"on_each_member's_sign": {"agree": 3, "disagree": 0}, "on_each_pair's_order": {"agree": 3, "disagree": 0}}, "r²SCAN against r²SCAN+rVV10": {"on_each_member's_sign": {"agree": 3, "disagree": 0}, "on_each_pair's_order": {"agree": 3, "disagree": 0}, "mean_difference": 0.1, "mean_absolute_difference_as_percent_of_the_mean_size": 0.9, "mean_absolute_difference_in_changes_between_members_as_percent_of_their_mean_size": 5.1}, "PBEsol against r²SCAN+rVV10": {"on_each_member's_sign": {"agree": 3, "disagree": 0}, "on_each_pair's_order": {"agree": 3, "disagree": 0}, "mean_difference": 0.703, "mean_absolute_difference_as_percent_of_the_mean_size": 6.4, "mean_absolute_difference_in_changes_between_members_as_percent_of_their_mean_size": 3.8}, "LDA against r²SCAN+rVV10": {"on_each_member's_sign": {"agree": 3, "disagree": 0}, "on_each_pair's_order": {"agree": 3, "disagree": 0}, "mean_difference": 0.413, "mean_absolute_difference_as_percent_of_the_mean_size": 3.8, "mean_absolute_difference_in_changes_between_members_as_percent_of_their_mean_size": 3.1}}}, {"quantity": "the wurtzite phase's e33, in C/m²", "methods_and_checks": ["DFT, for one domain at 0 K, from structures that the learned potential PET-MAD proposed. Each functional has its own relaxations. Against measurements, the constants e of stress-free cells in r²SCAN+rVV10 had errors of −13 to +24% (14 values) in AlN and its alloys."], "members": [{"member": "n = 0 (Al48N48)", "r²SCAN+rVV10": 1.34, "r²SCAN": 1.29, "PBEsol": 1.4, "LDA": 1.46}, {"member": "n = 4 (Al40Ca4Zr4N48)", "r²SCAN+rVV10": 1.5, "r²SCAN": 1.45, "PBEsol": 1.59, "LDA": 1.67}, {"member": "n = 8 (Al32Ca8Zr8N48)", "r²SCAN+rVV10": 1.6, "r²SCAN": 1.49, "PBEsol": 1.69, "LDA": 1.83}], "agreement": {"margin": 0.015, "all methods": {"on_each_member's_sign": {"agree": 3, "disagree": 0}, "on_each_pair's_order": {"agree": 3, "disagree": 0}}, "r²SCAN against r²SCAN+rVV10": {"on_each_member's_sign": {"agree": 3, "disagree": 0}, "on_each_pair's_order": {"agree": 3, "disagree": 0}, "mean_difference": -0.07, "mean_absolute_difference_as_percent_of_the_mean_size": 4.7, "mean_absolute_difference_in_changes_between_members_as_percent_of_their_mean_size": 23.1}, "PBEsol against r²SCAN+rVV10": {"on_each_member's_sign": {"agree": 3, "disagree": 0}, "on_each_pair's_order": {"agree": 3, "disagree": 0}, "mean_difference": 0.08, "mean_absolute_difference_as_percent_of_the_mean_size": 5.4, "mean_absolute_difference_in_changes_between_members_as_percent_of_their_mean_size": 11.5}, "LDA against r²SCAN+rVV10": {"on_each_member's_sign": {"agree": 3, "disagree": 0}, "on_each_pair's_order": {"agree": 3, "disagree": 0}, "mean_difference": 0.173, "mean_absolute_difference_as_percent_of_the_mean_size": 11.7, "mean_absolute_difference_in_changes_between_members_as_percent_of_their_mean_size": 42.3}}}, {"quantity": "the wurtzite phase's d33 with its plane clamped, in pm/V", "methods_and_checks": ["DFT, for one domain at 0 K, from structures that the learned potential PET-MAD proposed. Each functional has its own relaxations. Against measurements, the constants d of stress-free cells in r²SCAN+rVV10 had errors of −22 to +28% (9 values) in AlN and its alloys."], "members": [{"member": "n = 0 (Al48N48)", "r²SCAN+rVV10": 3.23, "r²SCAN": 3.13, "PBEsol": 3.67, "LDA": 3.65}, {"member": "n = 4 (Al40Ca4Zr4N48)", "r²SCAN+rVV10": 4.82, "r²SCAN": 4.65, "PBEsol": 5.54, "LDA": 5.59}, {"member": "n = 8 (Al32Ca8Zr8N48)", "r²SCAN+rVV10": 6.69, "r²SCAN": 6.23, "PBEsol": 7.67, "LDA": 8.06}], "agreement": {"margin": 0.05, "all methods": {"on_each_member's_sign": {"agree": 3, "disagree": 0}, "on_each_pair's_order": {"agree": 3, "disagree": 0}}, "r²SCAN against r²SCAN+rVV10": {"on_each_member's_sign": {"agree": 3, "disagree": 0}, "on_each_pair's_order": {"agree": 3, "disagree": 0}, "mean_difference": -0.243, "mean_absolute_difference_as_percent_of_the_mean_size": 5.0, "mean_absolute_difference_in_changes_between_members_as_percent_of_their_mean_size": 10.4}, "PBEsol against r²SCAN+rVV10": {"on_each_member's_sign": {"agree": 3, "disagree": 0}, "on_each_pair's_order": {"agree": 3, "disagree": 0}, "mean_difference": 0.713, "mean_absolute_difference_as_percent_of_the_mean_size": 14.5, "mean_absolute_difference_in_changes_between_members_as_percent_of_their_mean_size": 15.6}, "LDA against r²SCAN+rVV10": {"on_each_member's_sign": {"agree": 3, "disagree": 0}, "on_each_pair's_order": {"agree": 3, "disagree": 0}, "mean_difference": 0.853, "mean_absolute_difference_as_percent_of_the_mean_size": 17.4, "mean_absolute_difference_in_changes_between_members_as_percent_of_their_mean_size": 27.5}}}, {"quantity": "the wurtzite phase's thickness coupling kt², in %", "methods_and_checks": ["DFT, for one domain at 0 K, from structures that the learned potential PET-MAD proposed. Each functional has its own relaxations. Against measurements, the coupling of stress-free cells in r²SCAN+rVV10 had errors of −4 to +94% (7 values) in AlN and its alloys."], "members": [{"member": "n = 0 (Al48N48)", "r²SCAN+rVV10": 5.2, "r²SCAN": 4.8, "PBEsol": 5.7, "LDA": 6.1}, {"member": "n = 4 (Al40Ca4Zr4N48)", "r²SCAN+rVV10": 6.9, "r²SCAN": 6.4, "PBEsol": 7.8, "LDA": 8.4}, {"member": "n = 8 (Al32Ca8Zr8N48)", "r²SCAN+rVV10": 8.6, "r²SCAN": 7.4, "PBEsol": 9.7, "LDA": 11.2}], "agreement": {"margin": 0.15, "all methods": {"on_each_member's_sign": {"agree": 3, "disagree": 0}, "on_each_pair's_order": {"agree": 3, "disagree": 0}}, "r²SCAN against r²SCAN+rVV10": {"on_each_member's_sign": {"agree": 3, "disagree": 0}, "on_each_pair's_order": {"agree": 3, "disagree": 0}, "mean_difference": -0.7, "mean_absolute_difference_as_percent_of_the_mean_size": 10.1, "mean_absolute_difference_in_changes_between_members_as_percent_of_their_mean_size": 23.5}, "PBEsol against r²SCAN+rVV10": {"on_each_member's_sign": {"agree": 3, "disagree": 0}, "on_each_pair's_order": {"agree": 3, "disagree": 0}, "mean_difference": 0.833, "mean_absolute_difference_as_percent_of_the_mean_size": 12.1, "mean_absolute_difference_in_changes_between_members_as_percent_of_their_mean_size": 17.6}, "LDA against r²SCAN+rVV10": {"on_each_member's_sign": {"agree": 3, "disagree": 0}, "on_each_pair's_order": {"agree": 3, "disagree": 0}, "mean_difference": 1.67, "mean_absolute_difference_as_percent_of_the_mean_size": 24.2, "mean_absolute_difference_in_changes_between_members_as_percent_of_their_mean_size": 50.0}}}, {"quantity": "the wurtzite phase's C33, in GPa", "methods_and_checks": ["DFT, for one domain at 0 K, from structures that the learned potential PET-MAD proposed. Each functional has its own relaxations. Against measurements, the stiffness of stress-free cells in r²SCAN+rVV10 had errors of −16 to +14% (19 values) in AlN and its alloys."], "members": [{"member": "n = 0 (Al48N48)", "r²SCAN+rVV10": 414.0, "r²SCAN": 413.0, "PBEsol": 383.0, "LDA": 401.0}, {"member": "n = 4 (Al40Ca4Zr4N48)", "r²SCAN+rVV10": 312.0, "r²SCAN": 311.0, "PBEsol": 287.0, "LDA": 299.0}, {"member": "n = 8 (Al32Ca8Zr8N48)", "r²SCAN+rVV10": 239.0, "r²SCAN": 239.0, "PBEsol": 220.0, "LDA": 227.0}], "agreement": {"margin": 1.5, "all methods": {"on_each_member's_sign": {"agree": 3, "disagree": 0}, "on_each_pair's_order": {"agree": 3, "disagree": 0}}, "r²SCAN against r²SCAN+rVV10": {"on_each_member's_sign": {"agree": 3, "disagree": 0}, "on_each_pair's_order": {"agree": 3, "disagree": 0}, "mean_difference": -0.667, "mean_absolute_difference_as_percent_of_the_mean_size": 0.2, "mean_absolute_difference_in_changes_between_members_as_percent_of_their_mean_size": 0.6}, "PBEsol against r²SCAN+rVV10": {"on_each_member's_sign": {"agree": 3, "disagree": 0}, "on_each_pair's_order": {"agree": 3, "disagree": 0}, "mean_difference": -25.0, "mean_absolute_difference_as_percent_of_the_mean_size": 7.8, "mean_absolute_difference_in_changes_between_members_as_percent_of_their_mean_size": 6.9}, "LDA against r²SCAN+rVV10": {"on_each_member's_sign": {"agree": 3, "disagree": 0}, "on_each_pair's_order": {"agree": 3, "disagree": 0}, "mean_difference": -12.7, "mean_absolute_difference_as_percent_of_the_mean_size": 3.9, "mean_absolute_difference_in_changes_between_members_as_percent_of_their_mean_size": 0.6}}}]}